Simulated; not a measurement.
{"formula": "CaMnTe2", "space_group": "P-3m1", "property": "magnetocrystalline anisotropy and orbital moments", "method": {"name": "r²SCAN with spin–orbit coupling, in the projected form, by second variation", "program": "dft", "known_error": "On insulators with first-row d³ or high-spin d⁵ ions in our tests, it missed the measured anisotropy by up to 0.35 meV per magnetic atom. On eight of those in the DFT code, second variation missed by up to 0.13 meV, which was half of that crystal's measured value, and gave the wrong sign for one with a tiny anisotropy. r²SCAN has no unique form for spins that can tilt. On 60 random magnets with small cells, in the DFT code but with older PAW data and coarser k-meshes, the spin–orbit part in its multicollinear form, which we trust less, differed from the projected form's by a median of 21%, and had the other sign for 6. In the projected form, second variation came within 10% of self-consistent runs for 56 of the 58 of those that had both."}, "notes": ["These values belong to the calculated collinear order, which may well not be the real one, and another order would have others.", "The anisotropy is for 0 K, and includes the dipolar energy. We haven't tested the orbital moments against measurements.", "The remaining notes are on the crystal's structure and ground state.", "Without a U, the gap in r²SCAN+rVV10 of a compound with moments on an open d shell can be several times too narrow.", "r²SCAN+rVV10 can choose the wrong magnetic order, or give one to a crystal that really has none."], "values": {"anisotropy_constant_MJ_per_m3": 0.071, "anisotropy_energy_meV_per_magnetic_atom": 0.05, "easy_axis": "[0.50 1 0.35]", "hard_axis": "[0.50 1 −0.77]", "direction_is_clear_of_the_known_error": false, "orbital_moments_μB": {"spins along [0.50 1 0.35]": {"Mn": 0.025}, "spins along a": {"Mn": 0.025}}}, "structure": {"cell": {"a": 4.265, "c": 7.151}, "sites": [["Ca", "1a", 0, 0, 0], ["Mn", "1b", 0, 0, 0.5], ["Te", "2d", "1/3", "2/3", 0.2749]], "relaxed_in": "r²SCAN+rVV10", "starting_structure": "a calculated one from the Alexandria database"}, "ground_state": {"method": "r²SCAN+rVV10", "program": "dft", "energy_above_hull_meV_per_atom": 60, "magnetic_order": "antiferromagnetic"}, "notes_on_the_results": {"notes": ["In the calculated order, spins are opposed in 2/3 of the Mn–Mn pairs at 4.27 Å. The real crystal's pattern can be another.", "Spin–orbit coupling is added to the collinear state by second variation. In r²SCAN the spin moments within atomic spheres are Mn ±4.50 μB. Without spin–orbit coupling, and on a rough k-mesh, the gap is about 1.4 eV.", "The easiest direction comes out as [0.50 1 0.35]. Spins along a cost 0.050 meV per magnetic atom more, and along [0.50 1 −0.77], the hardest, 0.087. The barrier between the first two is K = 0.071 MJ/m³, to within about 0.010 from the k-points and their smearing. In our tests on insulators semilocal functionals have missed by as much as this K, so which direction is easiest is in some doubt. The order has less symmetry than the crystal, and this is for the domain whose spins are reversed by the shortest step along [110] and kept by that along a.", "In meV per magnetic atom, the energy along a less that along [0.50 1 0.35] is made of +0.0105 from spin–orbit coupling in second variation and +0.0395 from the dipolar fields between the atoms (without a sample's shape). Half the change in each element's spin–orbit energy is Ca +0.0002, Mn −0.0044, Te +0.0142. That splits what two elements cause together equally between them, and would add up to the first part if second order were exact.", "Orbital moments are means over a site's atoms, projected on orthogonalised (Löwdin) atomic orbitals, in second variation, and positive where parallel to the atom's spin.", "The dipolar part is summed over the spin density of the run without spin–orbit coupling. It leaves out each atom's field on itself, taking an atom to be all the points that lie nearest to it. With touching spheres as the atoms, it would be +0.0394 meV per magnetic atom, in place of +0.0395.", "In its projected form, r²SCAN sees the spin density only along the direction that is being tested, so a tilt of the spins away from that direction has no exchange field.", "The finest k-mesh has 216 points, with a smearing of 0.05 eV. The directions are compared by their free energies at that smearing. The PAW data and the cutoff, of 528 eV, are the defaults of the DFT code."]}, "run_times": {"this_property": ["r²SCAN single point (16 atoms, 3×3×3 k-mesh, spin-polarised): 9 s on 8 vCPUs (Intel Xeon).", "NumPy and SciPy, dipolar sum over the spin density: 5 s on 8 vCPUs (Intel Xeon).", "r²SCAN single point with force-theorem magnetic anisotropy, continued from the converged state (16 atoms, 3×3×3 k-mesh, 6×6×6 k-mesh for the non-self-consistent bands, spin-polarised): 2.2 min on 8 vCPUs (Intel Xeon).", "Together these used 19 vCPU-minutes."]}}